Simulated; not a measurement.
{"material": "Sn(100) on Pd₂Si(0001) (Fe₂P structure)", "family": "metal films on silicides and a germanide", "design": {"metal": "Sn(100)", "substrate": "Pd2Si(0001)"}, "interface": "Sn(100) on Pd₂Si(0001) (Fe₂P structure)", "metal_structure": "β-tin", "model": "A clean film on a clean face, at 0 K. It is strained to a common cell with at least six of its atoms to a layer, and never to a smaller one or a multiple of that, even where the two lattices match, so it usually meets the face at many different sites. The work of adhesion is the work to part them, or twice the metal's surface energy if that is less. The contact angle follows from it by the Young–Dupré equation.", "method": "r²SCAN+rVV10 with PAW at 450 eV, in the DFT code. The learned potential PET-MAD searched for the face's reconstruction and the film's placing, and DFT relaxed the lowest that it found, with the ceramic's lower half held and the film's outer layers rigid. There is no dipole correction. Each material's crystal and surface energy, and an insulator's band edges, were calculated once beforehand, and aren't among this design's timed runs.", "check_against_measurements": {"summary": "No measurement of wetting was found for these crystals, so the values are unchecked. On insulating oxides and halides, the same method's changes were 0.73 J/m² off, against 0.84 for predicting none.", "properties": {}}, "warnings": ["To fit the cell, the film is strained by over 7% in one direction, far more than a thick film would hold. The work to part is that strained film's, while the metal's surface energy, which sets the contact angle and caps the work of adhesion, is the unstrained one."], "caution": "Some of these results are doubtful; see the notes after them.", "work_of_adhesion_J_per_m2": 1.19, "work_to_part_J_per_m2": 2.0, "work_to_part_before_sides_relax_J_per_m2": 2.31, "work_to_part_by_PET_MAD_J_per_m2": 1.66, "given_back_as_sides_relax_J_per_m2": {"film": 0.11, "ceramic": 0.2}, "contact_angle_degrees": 0, "metal_surface_energy_J_per_m2": 0.59, "ceramic_surface_energy_mean_of_both_faces_J_per_m2": 1.91, "first_layer_above_highest_ceramic_atom_angstrom": 2.06, "first_layer_to_nearest_ceramic_atom": {"Sn–Pd": {"least_angstrom": 2.69, "mean_angstrom": 2.77, "film_atoms": 16, "film_atoms_near_the_least": 16, "near_means_within_angstrom": 0.35}, "Sn–Si": {"least_angstrom": 2.78, "mean_angstrom": 3.16, "film_atoms": 16, "film_atoms_near_the_least": 8, "near_means_within_angstrom": 0.35}}, "in_the_top_angstrom_of_a_cell_of_the_bare_face": "1 Si and 3 Pd", "area_angstrom2": 144.6, "film_principal_strains": [0.0683, -0.0862], "angle_as_laid_between_film_shortest_in_plane_bond_and_face_shortest_repeat_degrees": 6.6, "k_mesh": [4, 1, 1], "crystals": ["Pd₂Si is indexed in P-62m, with a = 6.460 Å, c = 3.479 Å, as DFT relaxed it. It started from the Crystallography Open Database's entry 9017376, which PET-MAD relaxed first."], "structure_relaxed_by_PET_MAD": {"cell_angstrom": [[-3.23, 5.595, 0.0], [-19.381, -11.189, 0.0], [0.0, 0.0, 30.939]], "elements": ["Pd", "Pd", "Pd", "Pd", "Pd", "Pd", "Pd", "Pd", "Pd", "Pd", "Pd", "Pd", "Si", "Si", "Si", "Si", "Si", "Si", "Si", "Si", "Pd", "Pd", "Pd", "Pd", "Pd", "Pd", "Pd", "Pd", "Pd", "Pd", "Pd", "Pd", "Si", "Si", "Si", "Si", "Pd", "Pd", "Pd", "Pd", "Pd", "Pd", "Pd", "Pd", "Pd", "Pd", "Pd", "Pd", "Si", "Si", "Si", "Si", "Si", "Si", "Si", "Si", "Pd", "Pd", "Pd", "Pd", "Pd", "Pd", "Pd", "Pd", "Pd", "Pd", "Pd", "Pd", "Si", "Si", "Si", "Si", "Pd", "Pd", "Pd", "Pd", "Pd", "Pd", "Pd", "Pd", "Pd", "Pd", "Pd", "Pd", "Si", "Si", "Si", "Si", "Si", "Si", "Si", "Si", "Pd", "Pd", "Pd", "Pd", "Pd", "Pd", "Pd", "Pd", "Pd", "Pd", "Pd", "Pd", "Si", "Si", "Si", "Si", "Sn", "Sn", "Sn", "Sn", "Sn", "Sn", "Sn", "Sn", "Sn", "Sn", "Sn", "Sn", "Sn", "Sn", "Sn", "Sn", "Sn", "Sn", "Sn", "Sn", "Sn", "Sn", "Sn", "Sn", "Sn", "Sn", "Sn", "Sn", "Sn", "Sn", "Sn", "Sn", "Sn", "Sn", "Sn", "Sn", "Sn", "Sn", "Sn", "Sn", "Sn", "Sn", "Sn", "Sn", "Sn", "Sn", "Sn", "Sn", "Sn", "Sn", "Sn", "Sn", "Sn", "Sn", "Sn", "Sn", "Sn", "Sn", "Sn", "Sn", "Sn", "Sn", "Sn", "Sn"], "positions_angstrom": [[-11.467, -5.594, 5.5], [-17.927, -5.594, 5.5], [-1.777, 0.001, 5.5], [-8.237, 0.001, 5.5], [-15.264, -4.058, 5.502], [-18.494, -9.653, 5.502], [-5.573, 1.537, 5.502], [-8.803, -4.058, 5.502], [-12.034, -1.539, 5.5], [-15.264, -7.134, 5.5], [-2.344, 4.056, 5.5], [-5.574, -1.539, 5.5], [-16.151, -1.866, 5.772], [-19.381, -7.461, 5.772], [-6.461, 3.729, 5.772], [-9.691, -1.866, 5.772], [-12.923, -3.73, 5.774], [-16.153, -9.325, 5.774], [-3.232, 1.864, 5.774], [-6.462, -3.73, 5.774], [-13.637, -5.597, 7.216], [-20.097, -5.597, 7.216], [-3.946, -0.002, 7.216], [-10.407, -0.002, 7.216], [-14.179, -2.178, 7.216], [-17.409, -7.772, 7.216], [-4.488, 3.417, 7.216], [-7.719, -2.178, 7.216], [-10.95, -3.418, 7.217], [-17.41, -3.418, 7.217], [-1.259, 2.177, 7.217], [-7.719, 2.177, 7.217], [-12.922, -0.001, 7.144], [-16.152, -5.596, 7.144], [-3.231, 5.594, 7.144], [-6.461, -0.001, 7.144], [-11.4, -5.595, 8.963], [-17.86, -5.595, 8.963], [-1.71, -0.0, 8.963], [-8.17, 0.0, 8.963], [-15.296, -4.114, 8.963], [-18.526, -9.709, 8.963], [-5.605, 1.481, 8.963], [-8.835, -4.114, 8.963], [-12.066, -1.481, 8.963], [-15.296, -7.076, 8.963], [-2.375, 4.114, 8.963], [-5.605, -1.481, 8.963], [-12.92, -7.46, 8.963], [-19.381, -7.46, 8.963], [-3.23, -1.865, 8.963], [-9.69, -1.865, 8.963], [-12.92, -3.73, 8.963], [-16.151, -9.325, 8.963], [-3.23, 1.865, 8.963], [-6.46, -3.73, 8.963], [-13.589, -5.62, 10.727], [-20.065, -5.618, 10.736], [-3.946, 0.016, 10.73], [-10.366, -0.016, 10.722], [-14.212, -2.164, 10.732], [-17.407, -7.793, 10.735], [-4.477, 3.357, 10.729], [-7.716, -2.223, 10.712], [-10.959, -3.399, 10.722], [-17.478, -3.403, 10.717], [-1.279, 2.246, 10.707], [-7.727, 2.188, 10.728], [-9.697, -5.594, 10.728], [-16.171, -5.625, 10.718], [0.034, -0.018, 10.704], [-6.448, 0.002, 10.731], [-11.415, -5.541, 12.549], [-17.901, -5.601, 12.522], [-1.689, 0.017, 12.372], [-8.14, -0.059, 12.467], [-15.334, -4.13, 12.388], [-18.559, -9.688, 12.444], [-5.623, 1.524, 12.554], [-8.809, -4.138, 12.467], [-12.047, -1.51, 12.478], [-15.252, -7.085, 12.528], [-21.751, -7.096, 12.55], [-5.584, -1.53, 12.494], [-16.115, -1.841, 12.522], [-19.398, -7.46, 12.565], [-6.462, 3.755, 12.46], [-9.666, -1.883, 12.488], [-12.953, -3.713, 12.44], [-16.157, -9.298, 12.508], [-3.248, 1.862, 12.502], [-6.446, -3.778, 12.485], [-13.714, -5.369, 14.279], [-20.132, -5.368, 14.301], [-3.83, 0.003, 14.18], [-10.404, -0.033, 14.252], [-14.2, -2.263, 14.18], [-17.44, -7.864, 14.269], [-4.675, 3.623, 14.312], [-7.668, -2.218, 14.288], [-10.715, -3.308, 14.318], [-17.262, -3.424, 14.268], [-1.376, 2.065, 14.271], [-7.896, 1.965, 14.331], [-12.918, -0.083, 14.237], [-16.198, -5.671, 14.218], [-3.23, 5.605, 14.188], [-6.353, -0.053, 14.235], [-18.586, -4.354, 16.439], [-19.997, -1.263, 16.743], [-24.458, -5.656, 16.337], [-28.734, -8.345, 16.491], [-33.266, -12.336, 16.702], [-22.547, -8.542, 16.336], [-30.893, -5.744, 16.215], [-34.854, -9.85, 16.366], [-17.02, -1.554, 16.339], [-18.467, 1.581, 16.283], [-23.018, -1.699, 16.2], [-27.591, -5.603, 16.689], [-31.463, -9.526, 16.255], [-21.586, -4.277, 16.42], [-25.667, -8.488, 16.401], [-30.325, -12.661, 16.51], [-15.348, -4.24, 19.509], [-16.965, -1.316, 19.468], [-21.512, -4.712, 19.539], [-25.809, -8.253, 19.488], [-30.339, -11.802, 19.528], [-23.069, -1.734, 19.393], [-27.535, -5.468, 19.616], [-31.858, -9.039, 19.439], [-18.296, -4.624, 19.499], [-19.971, -2.028, 19.614], [-24.341, -5.578, 19.535], [-28.72, -9.021, 19.489], [-33.222, -12.749, 19.637], [-25.867, -2.826, 19.448], [-30.457, -6.23, 19.464], [-34.753, -9.79, 19.476], [-18.534, -4.28, 22.506], [-20.15, -1.482, 22.506], [-24.591, -4.979, 22.506], [-29.032, -8.476, 22.506], [-33.474, -11.973, 22.506], [-22.976, -7.776, 22.506], [-30.647, -5.678, 22.506], [-35.089, -9.175, 22.506], [-16.718, -1.832, 22.506], [-18.333, 0.965, 22.506], [-22.774, -2.531, 22.506], [-27.215, -6.028, 22.506], [-31.657, -9.525, 22.506], [-21.159, -5.329, 22.506], [-25.6, -8.826, 22.506], [-30.042, -12.322, 22.506], [-15.506, -3.93, 25.439], [-17.121, -1.133, 25.439], [-21.563, -4.63, 25.439], [-26.004, -8.126, 25.439], [-30.446, -11.623, 25.439], [-23.178, -1.832, 25.439], [-27.619, -5.329, 25.439], [-32.061, -8.826, 25.439], [-18.131, -4.979, 25.439], [-19.746, -2.182, 25.439], [-24.187, -5.678, 25.439], [-28.628, -9.175, 25.439], [-33.07, -12.672, 25.439], [-25.802, -2.881, 25.439], [-30.244, -6.378, 25.439], [-34.685, -9.874, 25.439]]}, "structure_relaxed_by_DFT": {"cell_angstrom": [[-3.23, 5.595, 0.0], [-19.381, -11.189, 0.0], [0.0, 0.0, 30.939]], "elements": ["Pd", "Pd", "Pd", "Pd", "Pd", "Pd", "Pd", "Pd", "Pd", "Pd", "Pd", "Pd", "Si", "Si", "Si", "Si", "Si", "Si", "Si", "Si", "Pd", "Pd", "Pd", "Pd", "Pd", "Pd", "Pd", "Pd", "Pd", "Pd", "Pd", "Pd", "Si", "Si", "Si", "Si", "Pd", "Pd", "Pd", "Pd", "Pd", "Pd", "Pd", "Pd", "Pd", "Pd", "Pd", "Pd", "Si", "Si", "Si", "Si", "Si", "Si", "Si", "Si", "Pd", "Pd", "Pd", "Pd", "Pd", "Pd", "Pd", "Pd", "Pd", "Pd", "Pd", "Pd", "Si", "Si", "Si", "Si", "Pd", "Pd", "Pd", "Pd", "Pd", "Pd", "Pd", "Pd", "Pd", "Pd", "Pd", "Pd", "Si", "Si", "Si", "Si", "Si", "Si", "Si", "Si", "Pd", "Pd", "Pd", "Pd", "Pd", "Pd", "Pd", "Pd", "Pd", "Pd", "Pd", "Pd", "Si", "Si", "Si", "Si", "Sn", "Sn", "Sn", "Sn", "Sn", "Sn", "Sn", "Sn", "Sn", "Sn", "Sn", "Sn", "Sn", "Sn", "Sn", "Sn", "Sn", "Sn", "Sn", "Sn", "Sn", "Sn", "Sn", "Sn", "Sn", "Sn", "Sn", "Sn", "Sn", "Sn", "Sn", "Sn", "Sn", "Sn", "Sn", "Sn", "Sn", "Sn", "Sn", "Sn", "Sn", "Sn", "Sn", "Sn", "Sn", "Sn", "Sn", "Sn", "Sn", "Sn", "Sn", "Sn", "Sn", "Sn", "Sn", "Sn", "Sn", "Sn", "Sn", "Sn", "Sn", "Sn", "Sn", "Sn"], "positions_angstrom": [[-11.467, -5.594, 5.5], [-17.927, -5.594, 5.5], [-1.777, 0.001, 5.5], [-8.237, 0.001, 5.5], [-15.264, -4.058, 5.502], [-18.494, -9.653, 5.502], [-5.573, 1.537, 5.502], [-8.803, -4.058, 5.502], [-12.034, -1.539, 5.5], [-15.264, -7.134, 5.5], [-2.344, 4.056, 5.5], [-5.574, -1.539, 5.5], [-16.151, -1.866, 5.772], [-19.381, -7.461, 5.772], [-6.461, 3.729, 5.772], [-9.691, -1.866, 5.772], [-12.923, -3.73, 5.774], [-16.153, -9.325, 5.774], [-3.232, 1.864, 5.774], [-6.462, -3.73, 5.774], [-13.637, -5.597, 7.216], [-20.097, -5.597, 7.216], [-3.946, -0.002, 7.216], [-10.407, -0.002, 7.216], [-14.179, -2.178, 7.216], [-17.409, -7.772, 7.216], [-4.488, 3.417, 7.216], [-7.719, -2.178, 7.216], [-10.95, -3.418, 7.217], [-17.41, -3.418, 7.217], [-1.259, 2.177, 7.217], [-7.719, 2.177, 7.217], [-12.922, -0.001, 7.144], [-16.152, -5.596, 7.144], [-3.231, 5.594, 7.144], [-6.461, -0.001, 7.144], [-11.4, -5.595, 8.963], [-17.86, -5.595, 8.963], [-1.71, 0.0, 8.963], [-8.17, 0.0, 8.963], [-15.296, -4.114, 8.963], [-18.526, -9.709, 8.963], [-5.605, 1.481, 8.963], [-8.835, -4.114, 8.963], [-12.066, -1.481, 8.963], [-15.296, -7.076, 8.963], [-2.375, 4.114, 8.963], [-5.605, -1.481, 8.963], [-12.92, -7.46, 8.963], [-19.381, -7.46, 8.963], [-3.23, -1.865, 8.963], [-9.69, -1.865, 8.963], [-12.92, -3.73, 8.963], [-16.151, -9.325, 8.963], [-3.23, 1.865, 8.963], [-6.46, -3.73, 8.963], [-13.601, -5.623, 10.706], [-20.072, -5.612, 10.704], [-3.944, 0.027, 10.702], [-10.374, -0.012, 10.693], [-14.196, -2.162, 10.7], [-17.403, -7.786, 10.706], [-4.475, 3.369, 10.708], [-7.707, -2.219, 10.683], [-10.959, -3.402, 10.692], [-17.475, -3.4, 10.696], [-1.277, 2.243, 10.681], [-7.714, 2.177, 10.696], [-9.695, -5.596, 10.715], [-16.172, -5.619, 10.706], [0.024, -0.006, 10.685], [-6.445, -0.004, 10.717], [-11.421, -5.539, 12.511], [-17.91, -5.581, 12.488], [-1.696, 0.034, 12.347], [-8.148, -0.072, 12.427], [-15.33, -4.116, 12.341], [-18.56, -9.672, 12.412], [-5.631, 1.52, 12.525], [-8.81, -4.13, 12.422], [-12.032, -1.519, 12.446], [-15.261, -7.084, 12.501], [-21.747, -7.078, 12.495], [-5.563, -1.549, 12.438], [-16.128, -1.833, 12.461], [-19.398, -7.445, 12.496], [-6.441, 3.747, 12.387], [-9.662, -1.888, 12.424], [-12.947, -3.713, 12.38], [-16.161, -9.293, 12.453], [-3.261, 1.882, 12.483], [-6.444, -3.784, 12.406], [-13.727, -5.318, 14.223], [-20.154, -5.365, 14.247], [-3.842, -0.039, 14.084], [-10.421, -0.012, 14.204], [-14.197, -2.238, 14.096], [-17.476, -7.81, 14.178], [-4.604, 3.603, 14.231], [-7.61, -2.234, 14.231], [-10.675, -3.32, 14.281], [-17.218, -3.413, 14.221], [-1.38, 2.089, 14.212], [-7.929, 1.906, 14.295], [-12.914, -0.088, 14.194], [-16.191, -5.656, 14.198], [-3.229, 5.621, 14.159], [-6.349, -0.085, 14.187], [-18.6, -4.301, 16.346], [-19.972, -1.22, 16.691], [-24.496, -5.6, 16.254], [-28.676, -8.308, 16.434], [-33.237, -12.33, 16.679], [-22.5, -8.477, 16.319], [-30.89, -5.778, 16.187], [-34.802, -9.906, 16.298], [-17.039, -1.521, 16.261], [-18.42, 1.677, 16.222], [-22.974, -1.656, 16.148], [-27.602, -5.554, 16.629], [-31.384, -9.543, 16.183], [-21.59, -4.234, 16.382], [-25.624, -8.455, 16.254], [-30.32, -12.693, 16.425], [-15.261, -4.438, 19.357], [-16.948, -1.423, 19.364], [-21.522, -4.748, 19.453], [-25.712, -8.239, 19.352], [-30.353, -11.966, 19.419], [-23.112, -1.576, 19.29], [-27.586, -5.574, 19.53], [-31.733, -9.188, 19.301], [-18.268, -4.382, 19.385], [-20.136, -1.969, 19.504], [-24.425, -5.414, 19.409], [-28.702, -8.92, 19.364], [-33.317, -12.817, 19.548], [-25.89, -2.768, 19.377], [-30.58, -6.166, 19.317], [-34.708, -9.712, 19.38], [-18.542, -4.28, 22.423], [-20.157, -1.483, 22.423], [-24.599, -4.98, 22.423], [-29.04, -8.476, 22.423], [-33.482, -11.973, 22.423], [-22.984, -7.777, 22.423], [-30.655, -5.679, 22.423], [-35.097, -9.176, 22.423], [-16.725, -1.833, 22.423], [-18.34, 0.965, 22.423], [-22.782, -2.532, 22.423], [-27.223, -6.029, 22.423], [-31.665, -9.525, 22.423], [-21.167, -5.329, 22.423], [-25.608, -8.826, 22.423], [-30.05, -12.323, 22.423], [-15.514, -3.931, 25.357], [-17.129, -1.133, 25.357], [-21.571, -4.63, 25.357], [-26.012, -8.127, 25.357], [-30.453, -11.624, 25.357], [-23.186, -1.833, 25.357], [-27.627, -5.329, 25.357], [-32.068, -8.826, 25.357], [-18.138, -4.98, 25.357], [-19.754, -2.182, 25.357], [-24.195, -5.679, 25.357], [-28.636, -9.176, 25.357], [-33.078, -12.672, 25.357], [-25.81, -2.882, 25.357], [-30.252, -6.378, 25.357], [-34.693, -9.875, 25.357]]}, "work_of_adhesion_is_capped": "The calculated work to part is larger than the metal's own work of cohesion, so the work of adhesion is the latter. The work to part is the interface's, and a margin of under about 0.1 J/m² doesn't settle which would break first.", "notes_on_the_results": {"warnings": ["The first layer's atoms have moved sideways against one another by 0.6 Å in rms, so that layer has turned or rearranged under the rest of the film, and the results are for that structure. In PET-MAD this placing takes 1.66 J/m² to part, against a median of 1.65 for all 16."]}, "run_times": ["search of a film's placings with PET-MAD (172 atoms): 178 s on 16 vCPUs (AMD EPYC).", "r²SCAN+rVV10 relaxation of a slab, 5 runs (64 to 172 atoms): 96 to 2,028 s each on 16 vCPUs (AMD EPYC, Intel Xeon)."]}